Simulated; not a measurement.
{"formula": "RbKS", "space_group": "Pnma", "property": "point defect", "of": {"defect": "Rb vacancy"}, "method": {"name": "HSE06 supercell at one k-point, with the atoms held where r²SCAN+rVV10 left them after a search in PBEsol, and corrected for its size", "program": "VASP 6.6.1, with our DFT code for the band gap and the permittivities, and pydefect 0.10.1 for the correction", "known_error": "This sort of defect wasn't checked systematically, but donors' levels deeper than 0.1 eV were 0.3 eV from measured ones on average, and anion vacancies' 0.5 eV; it binds localised holes less deeply than our study in r²SCAN, by up to 2 eV in the widest gaps."}, "notes": ["Charges from +1 to −1 were calculated, in a supercell of 48 atoms whose images lie 12.4 Å apart. There, at one mean-value k-point, away from Γ, VASP relaxed five defect structures with PBEsol, and then, with r²SCAN+rVV10, the best at each charge that the defect held. A relaxation stops, often at its first step in the second functional, once it is predicted to gain under 4 meV more in the first or 8 meV in the second, and that gain is counted. One that runs out of steps may have up to 50 meV left. The size correction (after Kumagai and Oba) uses a static permittivity of 7.3 to 8.0 by axis.", "The remaining notes are on the crystal's structure and ground state.", "The gap in r²SCAN+rVV10 is typically 20 to 30% too narrow, by our tests."], "caution": "Some of these results are doubtful; see the notes after them.", "structure": {"cell": {"a": 8.135, "b": 4.977, "c": 9.38}, "sites": [["Rb", "4c", 0.0209, 0.25, 0.1821], ["K", "4c", 0.1502, 0.25, 0.576], ["S", "4c", 0.2635, 0.25, 0.8923]], "relaxed_in": "r²SCAN+rVV10", "starting_structure": "a calculated one from the Materials Project"}, "values": {"host_band_gap_eV": 3.41, "stable_charges": [0, -1], "further_charges_may_be_stable": true, "transition_levels": [{"charges": "0/-1", "above_valence_band_eV": null, "below_conduction_band_eV": null}]}, "ground_state": {"method": "r²SCAN+rVV10", "program": "our DFT code", "energy_above_hull_meV_per_atom": 0, "magnetic_order": "none"}, "notes_on_the_results": {"notes": ["VASP then ran HSE06 on two of the defect's structures and on the perfect cell, with the atoms held. Those are the states that were stable in r²SCAN or might become so, and the hybrid hasn't tested any other charge. The valence-band top is the perfect cell's highest level, moved by r²SCAN's step from its k-point to the true top, and the gap of 3.4 eV is HSE06's by our DFT code.", "As the Fermi level rises through the gap, the defect's charge goes from 0 to −1. (0/−1) isn't settled: at a charge of 0, the study in r²SCAN, with self-interaction taken out, traps its hole, and the hybrid binds it less than that study does, and by under 0.6 eV if at all, on a structure from that study. It isn't known whether the defect can turn positive.", "Counting from the valence-band top, the study from r²SCAN+rVV10's energies, in the same gap, has (0/−1) at 0.93 eV. That study's energy at a charge of 0 isn't plain r²SCAN's, whose self-interaction tends to spread a carrier. The trapped hole's energy is taken from its orbital, as calculated in the same structure without that carrier.", "At a charge of −1, its 5 nearest S (at first 3.36 to 3.63 Å away) move about 0.2 Å outwards, and its 6 nearest K (at first 3.64 to 3.87 Å away) move by up to 0.3 Å inwards.", "With self-interaction taken out, the study in r²SCAN traps a hole 0.93 eV from the valence-band top, at a charge of 0. Methods can differ by half an eV or more on such a carrier, even on one structure.", "These further numbers aren't settled. A state at a charge of 0 isn't counted, since a carrier is bound less than in r²SCAN with its self-interaction taken out. If it is counted, then by HSE06's own states, at 0 and −1, (0/−1) lies 0.26 eV above the valence-band top.", "No starting structure put a second hole into the first one's distortion, so a state with two may lie lower than any here, which would deepen its level or add one.", "HSE06 often makes so wide a gap too narrow, by a few tenths of an eV or, in the widest, by over 2 eV, so levels may lie further from one edge or both than is given, and one just inside the true gap may be missed.", "The remaining notes are on the crystal's structure and ground state.", "Learned potentials relaxed some other structures of this formula and put them higher, and DFT didn't calculate them, so one may still be lower."]}, "run_times": {"this_property": ["Our DFT code, r²SCAN single point, 2 runs (12 atoms): 12 s (24 k-points) and 26 s (108 k-points) on 4 vCPUs (AMD EPYC).", "Our DFT code, r²SCAN single point with band energies (12 atoms, 24 k-points, bands at 54 k-points): 8 s on 16 vCPUs (AMD EPYC).", "Our DFT code, r²SCAN single point with band energies (12 atoms, 24 k-points, bands at 4 k-points): 13 s on 4 vCPUs (AMD EPYC).", "Our DFT code, HSE06 single point (12 atoms, 45 k-points): 69 s on 16 vCPUs (AMD EPYC).", "Our DFT code, r²SCAN single point with band energies (12 atoms, 54 k-points, bands at 4 k-points): 10 s on 4 vCPUs (AMD EPYC).", "Our DFT code, r²SCAN DFPT Γ-point phonons, permittivity and Born charges with their ground state (12 atoms, 54 k-points, further k-points of its own for the field's response): 37 s on 16 vCPUs (AMD EPYC).", "pydefect, finite-size charge corrections, 12 runs: 2 to 3 s each on 4 vCPUs (AMD EPYC), summing to 27 s.", "Its runs, timed or not, include those on the perfect crystal, and the semilocal search for the defect's structures."]}}